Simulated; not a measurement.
{"formula": "Ba3Rh3In", "space_group": "Cmcm", "property": "Bader charges", "method": {"name": "r²SCAN, with Bader's analysis of the density", "program": "our DFT code", "known_error": "In our tests on over 100 crystals, our DFT code's and VASP's mean charges of an element differed by 0.01 e in the median, and by about 0.3 e at most, in perchlorates, where our DFT code's match a calculation with all the electrons."}, "notes": ["Sites are numbered by element in the order of the structure's list, and are given only where an element's atoms differ by 0.05 e or more.", "A Bader charge is not an oxidation state: in a salt it's usually smaller, and in an alloy it also counts how the atoms share the space.", "Our own script averages the atoms' charges, and gives any maximum of the density on a bond between two like atoms of a non-metal or metalloid to those atoms.", "Electrons between the atoms, as in an electride, count as an atom's unless the density has a maximum there."], "structure": {"cell": {"a": 4.526, "b": 11.669, "c": 14.557}, "sites": [["Ba", "4c", 0, -0.0022, 0.25], ["Ba", "8f", 0, 0.2824, 0.6093], ["Rh", "4c", 0, 0.3205, 0.25], ["Rh", "8f", 0, 0.4313, 0.0881], ["In", "4a", 0, 0, 0]], "relaxed_in": "r²SCAN", "starting_structure": "a calculated one from the Alexandria database"}, "values": {"mean_charges_e": {"Ba": 1.09, "Rh": -1.09, "In": -0.02}, "charges_of_unlike_sites_e": {"Rh1": -1.22, "Rh2": -1.02}, "mean_basin_volumes_Å3": {"Ba": 28.0, "Rh": 27.4, "In": 26.1}}, "ground_state": {"method": "r²SCAN", "program": "our DFT code", "energy_above_hull_meV_per_atom": 7, "magnetic_order": "none"}, "run_times": {"this_property": ["Our DFT code, r²SCAN single point with Bader charges (14 atoms, 288 k-points): 22 s on 16 vCPUs (AMD EPYC)."]}}